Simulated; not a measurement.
{"material": "amorphous B₀.₆Sc₀.₄O₁.₅ on GaN", "family": "amorphous insulators on GaN and silicon carbide", "design": {"channel": "GaN", "host": "B", "guest": "Sc", "share": 0.4, "nitrogen": 0}, "what": "one periodic stack of amorphous B₀.₆Sc₀.₄O₁.₅ and GaN(0001), with two interfaces", "formula": "Ga120Sc20B30H18N120O84", "method": "Quenched from the melt with the learned potential PET-MAD, and partly relaxed in r²SCAN with the channel's inner planes held. The barriers use this stack's line-up, HSE06 edges for the channel, and dielectric-dependent PBE0 edges for the vibrating glass. The channel is two mirrored halves, whose backs are capped with hydrogen and face each other across a gap.", "check_against_measurements": {"summary": "Barriers for holes were compared with 18 photoemission values from three groups, mostly of simple oxides on GaN. A change of insulator within one group's values was 0.63 eV off, against 1.03 eV for predicting no change, but among the metal oxides alone it was hardly better than predicting no change. Barriers for electrons failed the same check (1.6 eV off, no better than no change), and oxynitrides, the interface's own dipole and the other properties are unchecked.", "properties": {"barrier for holes": {"bar": "missed, with an error in a change of 0.63 eV, where 0.5 was allowed and predicting no change gives 1.03", "least_change_taken_as_resolved": "0.65 eV"}}, "failed": {"barrier for electrons": "an error in a change of 1.63 eV, against a bar of 0.50 and 1.60 for predicting no change"}}, "known_limit": "Against 12 measured cases on GaN and SiC, ten of this method's conduction edges were within about 0.8 eV, as often high as low. MgO's was about 3 eV too low, and that of an oxide of Al and Ti 1.5 eV too high. So a change in the barrier for electrons between insulators was no better than predicting none.", "caveats": ["By our own rule, a cell is partly crystallised if its cations' strongest Bragg peak is over half a perfect crystal's. Glassy ones have 0.15 to 0.4 of it, and some lie between.", "The hybrid's gaps of these glasses can miss those of real films by about 2 eV either way. Silica's is 9.9 eV against a measured 8.9 (Afanas'ev and Stesmans, 2000), and MgO's barriers on GaN are 2.3 eV for holes and 0.1 for electrons, against a measured 1.2 and 2.8 (Supardan and colleagues, 2019)."], "quench_ps": 14.1, "partly_crystallised": false, "strongest_bragg_peak_of_the_cations": 0.207, "barriers_ev": {"electrons": 3.121, "holes": 1.477}, "r2scan_gap_at_one_k_point_ev": 1.598, "largest_force_left_ev_angstrom": 0.345, "structure_from_learned_potential": {"lattice_angstrom": [[9.567, 5.524, 0.0], [-9.567, 5.524, 0.0], [0.0, 0.0, 47.946]], "sites_fractional": [["Ga", 0.0036, 0.5006, 0.585], ["Ga", 0.1658, 0.83, 0.585], ["Ga", 0.9957, 0.9918, 0.5843], ["Ga", 0.1632, 0.3272, 0.5848], ["Ga", 0.3352, 0.6653, 0.5835], ["Ga", 0.3343, 0.1638, 0.5851], ["Ga", 0.4988, 0.4952, 0.5872], ["Ga", 0.6686, 0.8297, 0.5815], ["Ga", 0.4974, 0.9963, 0.583], ["Ga", 0.666, 0.3321, 0.5849], ["Ga", 0.8345, 0.662, 0.584], ["Ga", 0.8269, 0.1635, 0.5853], ["N", 0.1679, 0.665, 0.5711], ["N", 0.3297, 0.9962, 0.5712], ["N", 0.1638, 0.1599, 0.5724], ["N", 0.3326, 0.4949, 0.5725], ["N", 0.5024, 0.8312, 0.5704], ["N", 0.4997, 0.3321, 0.5717], ["N", 0.6651, 0.6601, 0.5718], ["N", 0.8344, 0.0016, 0.5713], ["N", 0.6637, 0.165, 0.5712], ["N", 0.8356, 0.4963, 0.5712], ["N", 0.9994, 0.8295, 0.5711], ["N", 0.9975, 0.3293, 0.5725], ["Ga", 0.1665, 0.6666, 0.5307], ["Ga", 0.3324, 0.9996, 0.5308], ["Ga", 0.1666, 0.1656, 0.5313], ["Ga", 0.3339, 0.4992, 0.5314], ["Ga", 0.5, 0.8332, 0.5301], ["Ga", 0.5002, 0.3335, 0.5312], ["Ga", 0.666, 0.6645, 0.5309], ["Ga", 0.8342, 0.0012, 0.5306], ["Ga", 0.6666, 0.167, 0.5308], ["Ga", 0.8337, 0.4992, 0.5308], ["Ga", 0.0002, 0.8328, 0.5307], ["Ga", 0.9996, 0.3329, 0.5313], ["N", 0.0, 0.5, 0.5177], ["N", 0.1667, 0.8333, 0.5177], ["N", 0.0, 0.0, 0.5177], ["N", 0.1667, 0.3333, 0.5177], ["N", 0.3333, 0.6667, 0.5177], ["N", 0.3333, 0.1667, 0.5177], ["N", 0.5, 0.5, 0.5177], ["N", 0.6667, 0.8333, 0.5177], ["N", 0.5, 0.0, 0.5177], ["N", 0.6667, 0.3333, 0.5177], ["N", 0.8333, 0.6667, 0.5177], ["N", 0.8333, 0.1667, 0.5177], ["Ga", 0.0, 0.5, 0.4769], ["Ga", 0.1667, 0.8333, 0.4769], ["Ga", 0.0, 0.0, 0.4769], ["Ga", 0.1667, 0.3333, 0.4769], ["Ga", 0.3333, 0.6667, 0.4769], ["Ga", 0.3333, 0.1667, 0.4769], ["Ga", 0.5, 0.5, 0.4769], ["Ga", 0.6667, 0.8333, 0.4769], ["Ga", 0.5, 0.0, 0.4769], ["Ga", 0.6667, 0.3333, 0.4769], ["Ga", 0.8333, 0.6667, 0.4769], ["Ga", 0.8333, 0.1667, 0.4769], ["N", 0.1667, 0.6667, 0.4635], ["N", 0.3333, 1.0, 0.4635], ["N", 0.1667, 0.1667, 0.4635], ["N", 0.3333, 0.5, 0.4635], ["N", 0.5, 0.8333, 0.4635], ["N", 0.5, 0.3333, 0.4635], ["N", 0.6667, 0.6667, 0.4635], ["N", 0.8333, 1.0, 0.4635], ["N", 0.6667, 0.1667, 0.4635], ["N", 0.8333, 0.5, 0.4635], ["N", 0.0, 0.8333, 0.4635], ["N", 1.0, 0.3333, 0.4635], ["Ga", 0.1667, 0.6667, 0.4227], ["Ga", 0.3333, 1.0, 0.4227], ["Ga", 0.1667, 0.1667, 0.4227], ["Ga", 0.3333, 0.5, 0.4227], ["Ga", 0.5, 0.8333, 0.4227], ["Ga", 0.5, 0.3333, 0.4227], ["Ga", 0.6667, 0.6667, 0.4227], ["Ga", 0.8333, 1.0, 0.4227], ["Ga", 0.6667, 0.1667, 0.4227], ["Ga", 0.8333, 0.5, 0.4227], ["Ga", 0.0, 0.8333, 0.4227], ["Ga", 1.0, 0.3333, 0.4227], ["N", 0.0, 0.5, 0.4093], ["N", 0.1667, 0.8333, 0.4093], ["N", 0.0, 0.0, 0.4093], ["N", 0.1667, 0.3333, 0.4093], ["N", 0.3333, 0.6667, 0.4093], ["N", 0.3333, 0.1667, 0.4093], ["N", 0.5, 0.5, 0.4093], ["N", 0.6667, 0.8333, 0.4093], ["N", 0.5, 0.0, 0.4093], ["N", 0.6667, 0.3333, 0.4093], ["N", 0.8333, 0.6667, 0.4093], ["N", 0.8333, 0.1667, 0.4093], ["Ga", 0.0, 0.5, 0.3685], ["Ga", 0.1667, 0.8333, 0.3685], ["Ga", 0.0, 0.0, 0.3685], ["Ga", 0.1667, 0.3333, 0.3685], ["Ga", 0.3333, 0.6667, 0.3685], ["Ga", 0.3333, 0.1667, 0.3685], ["Ga", 0.5, 0.5, 0.3685], ["Ga", 0.6667, 0.8333, 0.3685], ["Ga", 0.5, 0.0, 0.3685], ["Ga", 0.6667, 0.3333, 0.3685], ["Ga", 0.8333, 0.6667, 0.3685], ["Ga", 0.8333, 0.1667, 0.3685], ["N", 0.1667, 0.6667, 0.3552], ["N", 0.3333, 1.0, 0.3552], ["N", 0.1667, 0.1667, 0.3552], ["N", 0.3333, 0.5, 0.3552], ["N", 0.5, 0.8333, 0.3552], ["N", 0.5, 0.3333, 0.3552], ["N", 0.6667, 0.6667, 0.3552], ["N", 0.8333, 1.0, 0.3552], ["N", 0.6667, 0.1667, 0.3552], ["N", 0.8333, 0.5, 0.3552], ["N", 0.0, 0.8333, 0.3552], ["N", 1.0, 0.3333, 0.3552], ["H", 0.3333, 1.0, 0.3339], ["H", 0.1667, 0.1667, 0.3339], ["H", 0.3333, 0.5, 0.3339], ["H", 0.5, 0.8333, 0.3339], ["H", 0.6667, 0.6667, 0.3339], ["H", 0.6667, 0.1667, 0.3339], ["H", 0.8333, 0.5, 0.3339], ["H", 0.0, 0.8333, 0.3339], ["H", 1.0, 0.3333, 0.3339], ["Ga", 0.9998, 0.4972, 0.0014], ["Ga", 0.1617, 0.8276, 0.9987], ["Ga", 0.0069, 0.9988, 0.0006], ["Ga", 0.1592, 0.3274, 1.0], ["Ga", 0.3337, 0.6658, 0.0068], ["Ga", 0.3299, 0.164, 0.0001], ["Ga", 0.5019, 0.4997, 0.998], ["Ga", 0.6678, 0.8312, 0.999], ["Ga", 0.5004, 0.9948, 0.9983], ["Ga", 0.6656, 0.3318, 0.0006], ["Ga", 0.8333, 0.6682, 0.0018], ["Ga", 0.8337, 0.1707, 0.9987], ["N", 0.1668, 0.6647, 0.0144], ["N", 0.3316, 0.9954, 0.0114], ["N", 0.1686, 0.1687, 0.0146], ["N", 0.3309, 0.4956, 0.0119], ["N", 0.5012, 0.8311, 0.0146], ["N", 0.4969, 0.3316, 0.0131], ["N", 0.663, 0.6647, 0.0138], ["N", 0.8361, 0.0011, 0.0111], ["N", 0.6647, 0.1623, 0.0128], ["N", 0.8333, 0.4998, 0.0138], ["N", 0.0017, 0.8318, 0.0148], ["N", 0.9979, 0.3327, 0.0145], ["Ga", 0.1654, 0.6668, 0.0551], ["Ga", 0.3331, 0.9991, 0.0531], ["Ga", 0.1671, 0.1668, 0.0545], ["Ga", 0.3333, 0.4975, 0.0542], ["Ga", 0.5019, 0.8349, 0.055], ["Ga", 0.4995, 0.3332, 0.0537], ["Ga", 0.6657, 0.6664, 0.054], ["Ga", 0.8341, 0.0005, 0.0531], ["Ga", 0.6667, 0.1659, 0.0537], ["Ga", 0.833, 0.5001, 0.0543], ["Ga", 0.0005, 0.8334, 0.0546], ["Ga", 0.9996, 0.333, 0.0545], ["N", 0.0, 0.5, 0.0675], ["N", 0.1667, 0.8333, 0.0675], ["N", 0.0, 0.0, 0.0675], ["N", 0.1667, 0.3333, 0.0675], ["N", 0.3333, 0.6667, 0.0675], ["N", 0.3333, 0.1667, 0.0675], ["N", 0.5, 0.5, 0.0675], ["N", 0.6667, 0.8333, 0.0675], ["N", 0.5, 0.0, 0.0675], ["N", 0.6667, 0.3333, 0.0675], ["N", 0.8333, 0.6667, 0.0675], ["N", 0.8333, 0.1667, 0.0675], ["Ga", 0.0, 0.5, 0.1083], ["Ga", 0.1667, 0.8333, 0.1083], ["Ga", 0.0, 0.0, 0.1083], ["Ga", 0.1667, 0.3333, 0.1083], ["Ga", 0.3333, 0.6667, 0.1083], ["Ga", 0.3333, 0.1667, 0.1083], ["Ga", 0.5, 0.5, 0.1083], ["Ga", 0.6667, 0.8333, 0.1083], ["Ga", 0.5, 0.0, 0.1083], ["Ga", 0.6667, 0.3333, 0.1083], ["Ga", 0.8333, 0.6667, 0.1083], ["Ga", 0.8333, 0.1667, 0.1083], ["N", 0.1667, 0.6667, 0.1217], ["N", 0.3333, 1.0, 0.1217], ["N", 0.1667, 0.1667, 0.1217], ["N", 0.3333, 0.5, 0.1217], ["N", 0.5, 0.8333, 0.1217], ["N", 0.5, 0.3333, 0.1217], ["N", 0.6667, 0.6667, 0.1217], ["N", 0.8333, 1.0, 0.1217], ["N", 0.6667, 0.1667, 0.1217], ["N", 0.8333, 0.5, 0.1217], ["N", 0.0, 0.8333, 0.1217], ["N", 1.0, 0.3333, 0.1217], ["Ga", 0.1667, 0.6667, 0.1625], ["Ga", 0.3333, 1.0, 0.1625], ["Ga", 0.1667, 0.1667, 0.1625], ["Ga", 0.3333, 0.5, 0.1625], ["Ga", 0.5, 0.8333, 0.1625], ["Ga", 0.5, 0.3333, 0.1625], ["Ga", 0.6667, 0.6667, 0.1625], ["Ga", 0.8333, 1.0, 0.1625], ["Ga", 0.6667, 0.1667, 0.1625], ["Ga", 0.8333, 0.5, 0.1625], ["Ga", 0.0, 0.8333, 0.1625], ["Ga", 1.0, 0.3333, 0.1625], ["N", 0.0, 0.5, 0.1759], ["N", 0.1667, 0.8333, 0.1759], ["N", 0.0, 0.0, 0.1759], ["N", 0.1667, 0.3333, 0.1759], ["N", 0.3333, 0.6667, 0.1759], ["N", 0.3333, 0.1667, 0.1759], ["N", 0.5, 0.5, 0.1759], ["N", 0.6667, 0.8333, 0.1759], ["N", 0.5, 0.0, 0.1759], ["N", 0.6667, 0.3333, 0.1759], ["N", 0.8333, 0.6667, 0.1759], ["N", 0.8333, 0.1667, 0.1759], ["Ga", 0.0, 0.5, 0.2167], ["Ga", 0.1667, 0.8333, 0.2167], ["Ga", 0.0, 0.0, 0.2167], ["Ga", 0.1667, 0.3333, 0.2167], ["Ga", 0.3333, 0.6667, 0.2167], ["Ga", 0.3333, 0.1667, 0.2167], ["Ga", 0.5, 0.5, 0.2167], ["Ga", 0.6667, 0.8333, 0.2167], ["Ga", 0.5, 0.0, 0.2167], ["Ga", 0.6667, 0.3333, 0.2167], ["Ga", 0.8333, 0.6667, 0.2167], ["Ga", 0.8333, 0.1667, 0.2167], ["N", 0.1667, 0.6667, 0.23], ["N", 0.3333, 1.0, 0.23], ["N", 0.1667, 0.1667, 0.23], ["N", 0.3333, 0.5, 0.23], ["N", 0.5, 0.8333, 0.23], ["N", 0.5, 0.3333, 0.23], ["N", 0.6667, 0.6667, 0.23], ["N", 0.8333, 1.0, 0.23], ["N", 0.6667, 0.1667, 0.23], ["N", 0.8333, 0.5, 0.23], ["N", 0.0, 0.8333, 0.23], ["N", 1.0, 0.3333, 0.23], ["H", 0.3333, 1.0, 0.2513], ["H", 0.1667, 0.1667, 0.2513], ["H", 0.3333, 0.5, 0.2513], ["H", 0.5, 0.8333, 0.2513], ["H", 0.6667, 0.6667, 0.2513], ["H", 0.6667, 0.1667, 0.2513], ["H", 0.8333, 0.5, 0.2513], ["H", 0.0, 0.8333, 0.2513], ["H", 1.0, 0.3333, 0.2513], ["O", 0.8543, 0.0448, 0.8506], ["O", 0.2771, 0.2851, 0.7473], ["O", 0.2146, 0.4417, 0.7314], ["O", 0.7831, 0.8841, 0.7055], ["O", 0.5817, 0.9472, 0.7908], ["O", 0.9293, 0.952, 0.745], ["Sc", 0.8478, 0.3649, 0.6445], ["O", 0.5825, 0.6048, 0.7883], ["O", 0.1616, 0.1101, 0.922], ["O", 0.1432, 0.8084, 0.6234], ["B", 0.6232, 0.7791, 0.8741], ["O", 0.8199, 0.6907, 0.7741], ["O", 0.7771, 0.8095, 0.8073], ["O", 0.5029, 0.482, 0.6262], ["B", 0.475, 0.2079, 0.8017], ["Sc", 0.9589, 0.9469, 0.7843], ["B", 0.6436, 0.0754, 0.6876], ["O", 0.5285, 0.2861, 0.7202], ["B", 0.8945, 0.9859, 0.7211], ["O", 0.7908, 0.1622, 0.6235], ["O", 0.902, 0.3918, 0.8457], ["O", 0.3169, 0.1654, 0.9605], ["B", 0.2279, 0.0582, 0.6863], ["O", 0.0249, 0.5039, 0.624], ["O", 0.4956, 0.3892, 0.8584], ["B", 0.8531, 0.9904, 0.8758], ["O", 0.0795, 0.713, 0.6749], ["B", 0.8548, 0.1765, 0.7857], ["O", 0.4368, 0.3963, 0.905], ["O", 0.6495, 0.077, 0.7154], ["O", 0.9775, 0.2658, 0.654], ["O", 0.6508, 0.3606, 0.9124], ["B", 0.3831, 0.3523, 0.8788], ["O", 0.9014, 0.6648, 0.7306], ["O", 0.6866, 0.8454, 0.6208], ["O", 0.1015, 0.0428, 0.8204], ["O", 0.1808, 0.0135, 0.7781], ["Sc", 0.9516, 0.565, 0.7042], ["O", 0.7984, 0.1722, 0.7597], ["O", 0.9676, 0.1537, 0.9256], ["O", 0.4993, 0.4937, 0.9595], ["B", 0.4872, 0.3802, 0.83], ["Sc", 0.5479, 0.6492, 0.9292], ["O", 0.7668, 0.1776, 0.6738], ["O", 0.3551, 0.7245, 0.6739], ["B", 0.8783, 0.4344, 0.8711], ["O", 0.2087, 0.0735, 0.714], ["O", 0.7793, 0.7283, 0.6696], ["B", 0.4845, 0.3179, 0.6953], ["Sc", 0.5006, 0.3294, 0.9398], ["B", 0.6649, 0.3837, 0.7305], ["O", 0.5839, 0.8088, 0.85], ["O", 0.0216, 0.4161, 0.7071], ["O", 0.8269, 0.5242, 0.8696], ["O", 0.3468, 0.1295, 0.8152], ["B", 0.447, 0.5079, 0.7928], ["Sc", 0.8181, 0.375, 0.9325], ["O", 0.4406, 0.7506, 0.9321], ["O", 0.4815, 0.9795, 0.621], ["O", 0.7372, 0.6519, 0.9207], ["O", 0.939, 0.9342, 0.6225], ["Sc", 0.5673, 0.0353, 0.7589], ["B", 0.2128, 0.0607, 0.8051], ["B", 0.1149, 0.3191, 0.6481], ["B", 0.2852, 0.4093, 0.7524], ["B", 0.1792, 0.0944, 0.9501], ["B", 0.7202, 0.6941, 0.7912], ["O", 0.9916, 0.0464, 0.8863], ["O", 0.3983, 0.3704, 0.694], ["B", 0.9869, 0.223, 0.9505], ["O", 0.9613, 0.1256, 0.712], ["O", 0.6837, 0.3491, 0.6232], ["O", 0.8975, 0.3844, 0.8958], ["O", 0.7769, 0.3743, 0.7231], ["O", 0.2092, 0.3819, 0.6687], ["B", 0.5185, 0.8459, 0.9515], ["O", 0.8217, 0.4885, 0.67], ["O", 0.5615, 0.3322, 0.8148], ["O", 0.7431, 0.8845, 0.8889], ["O", 0.523, 0.2939, 0.6691], ["O", 0.8288, 0.7116, 0.9657], ["B", 0.4638, 0.7437, 0.6928], ["B", 0.8011, 0.6156, 0.7497], ["B", 0.1395, 0.5048, 0.7221], ["O", 0.0017, 0.5116, 0.9627], ["O", 0.1138, 0.2872, 0.963], ["O", 0.17, 0.3061, 0.6231], ["B", 0.8184, 0.9272, 0.6324], ["O", 0.0673, 0.0054, 0.9651], ["Sc", 0.6665, 0.5124, 0.8872], ["O", 0.8378, 0.6465, 0.6222], ["O", 0.189, 0.1326, 0.6693], ["O", 0.4993, 0.9506, 0.9617], ["O", 0.3508, 0.4989, 0.7734], ["Sc", 0.8506, 0.2318, 0.7206], ["O", 0.5318, 0.9897, 0.6721], ["O", 0.2926, 0.9874, 0.6772], ["O", 0.8249, 0.0085, 0.6544], ["O", 0.3485, 0.6883, 0.6214], ["O", 0.3532, 0.1709, 0.6231], ["O", 0.2533, 0.2786, 0.8701], ["Sc", 0.5133, 0.838, 0.6424], ["Sc", 0.1832, 0.6708, 0.6444], ["Sc", 0.4473, 0.098, 0.648], ["O", 0.5012, 0.1713, 0.7763], ["Sc", 0.0813, 0.1759, 0.848], ["O", 0.6263, 0.8206, 0.9616], ["B", 0.8315, 0.6661, 0.9399], ["O", 0.8639, 0.2759, 0.8037], ["O", 0.8665, 0.2192, 0.9606], ["B", 0.0269, 0.6408, 0.9532], ["Sc", 0.9789, 0.7838, 0.6483], ["O", 0.123, 0.7666, 0.9624], ["O", 0.5637, 0.6506, 0.8861], ["Sc", 0.1804, 0.2507, 0.706], ["O", 0.4071, 0.4227, 0.8155], ["B", 0.0427, 0.1041, 0.9124], ["B", 0.8416, 0.1416, 0.65], ["Sc", 0.3447, 0.3214, 0.6493], ["Sc", 0.305, 0.8291, 0.709], ["O", 0.4558, 0.7788, 0.7185], ["B", 0.947, 0.3295, 0.8278], ["O", 0.6743, 0.4912, 0.7461], ["O", 0.3749, 0.9693, 0.7384], ["Sc", 0.6804, 0.512, 0.6471], ["O", 0.1624, 0.6361, 0.7248], ["O", 0.8864, 0.0765, 0.7934], ["O", 0.9257, 0.6193, 0.9329], ["O", 0.5769, 0.7456, 0.6783], ["B", 0.7202, 0.7876, 0.6855], ["O", 0.6595, 0.3322, 0.9631], ["Sc", 0.3294, 0.117, 0.7486], ["Sc", 0.6962, 0.9326, 0.82], ["O", 0.0638, 0.3213, 0.8304]]}, "structure_after_r2scan": {"lattice_angstrom": [[9.567, 5.524, 0.0], [-9.567, 5.524, 0.0], [0.0, 0.0, 47.946]], "sites_fractional": [["Ga", 0.0039, 0.5029, 0.5858], ["Ga", 0.1715, 0.8369, 0.5861], ["Ga", 0.995, 0.9985, 0.5846], ["Ga", 0.1643, 0.3301, 0.5848], ["Ga", 0.3365, 0.6691, 0.5847], ["Ga", 0.3344, 0.1661, 0.5845], ["Ga", 0.5007, 0.4987, 0.5875], ["Ga", 0.6677, 0.8302, 0.5811], ["Ga", 0.5004, 0.0009, 0.5842], ["Ga", 0.6676, 0.3389, 0.5852], ["Ga", 0.8403, 0.6684, 0.5846], ["Ga", 0.8275, 0.1699, 0.5851], ["N", 0.1688, 0.6693, 0.5721], ["N", 0.3337, 0.9998, 0.5712], ["N", 0.1642, 0.1632, 0.572], ["N", 0.3339, 0.4989, 0.573], ["N", 0.5026, 0.8344, 0.5707], ["N", 0.4996, 0.3352, 0.5717], ["N", 0.6683, 0.6621, 0.5718], ["N", 0.8322, 0.0047, 0.5712], ["N", 0.6636, 0.1702, 0.5713], ["N", 0.8389, 0.5021, 0.5713], ["N", 0.0048, 0.8372, 0.5719], ["N", 0.9995, 0.3335, 0.5725], ["Ga", 0.1665, 0.6672, 0.5314], ["Ga", 0.333, 0.9997, 0.5309], ["Ga", 0.1664, 0.166, 0.5312], ["Ga", 0.3341, 0.4999, 0.5317], ["Ga", 0.4997, 0.8336, 0.5304], ["Ga", 0.5003, 0.334, 0.5313], ["Ga", 0.6664, 0.6644, 0.531], ["Ga", 0.8339, 0.0017, 0.5306], ["Ga", 0.666, 0.1674, 0.531], ["Ga", 0.8343, 0.5, 0.5311], ["Ga", 0.0012, 0.8338, 0.5312], ["Ga", 0.9999, 0.3337, 0.5314], ["N", 0.0, 0.5, 0.5177], ["N", 0.1667, 0.8333, 0.5177], ["N", 0.0, 0.0, 0.5177], ["N", 0.1667, 0.3333, 0.5177], ["N", 0.3333, 0.6667, 0.5177], ["N", 0.3333, 0.1667, 0.5177], ["N", 0.5, 0.5, 0.5177], ["N", 0.6667, 0.8333, 0.5177], ["N", 0.5, 0.0, 0.5177], ["N", 0.6667, 0.3333, 0.5177], ["N", 0.8333, 0.6667, 0.5177], ["N", 0.8333, 0.1667, 0.5177], ["Ga", 0.0, 0.5, 0.4769], ["Ga", 0.1667, 0.8333, 0.4769], ["Ga", 0.0, 0.0, 0.4769], ["Ga", 0.1667, 0.3333, 0.4769], ["Ga", 0.3333, 0.6667, 0.4769], ["Ga", 0.3333, 0.1667, 0.4769], ["Ga", 0.5, 0.5, 0.4769], ["Ga", 0.6667, 0.8333, 0.4769], ["Ga", 0.5, 0.0, 0.4769], ["Ga", 0.6667, 0.3333, 0.4769], ["Ga", 0.8333, 0.6667, 0.4769], ["Ga", 0.8333, 0.1667, 0.4769], ["N", 0.1667, 0.6667, 0.4635], ["N", 0.3333, 1.0, 0.4635], ["N", 0.1667, 0.1667, 0.4635], ["N", 0.3333, 0.5, 0.4635], ["N", 0.5, 0.8333, 0.4635], ["N", 0.5, 0.3333, 0.4635], ["N", 0.6667, 0.6667, 0.4635], ["N", 0.8333, 1.0, 0.4635], ["N", 0.6667, 0.1667, 0.4635], ["N", 0.8333, 0.5, 0.4635], ["N", 0.0, 0.8333, 0.4635], ["N", 1.0, 0.3333, 0.4635], ["Ga", 0.1667, 0.6667, 0.4227], ["Ga", 0.3333, 1.0, 0.4227], ["Ga", 0.1667, 0.1667, 0.4227], ["Ga", 0.3333, 0.5, 0.4227], ["Ga", 0.5, 0.8333, 0.4227], ["Ga", 0.5, 0.3333, 0.4227], ["Ga", 0.6667, 0.6667, 0.4227], ["Ga", 0.8333, 1.0, 0.4227], ["Ga", 0.6667, 0.1667, 0.4227], ["Ga", 0.8333, 0.5, 0.4227], ["Ga", 0.0, 0.8333, 0.4227], ["Ga", 1.0, 0.3333, 0.4227], ["N", 0.0, 0.5, 0.4093], ["N", 0.1667, 0.8333, 0.4093], ["N", 0.0, 0.0, 0.4093], ["N", 0.1667, 0.3333, 0.4093], ["N", 0.3333, 0.6667, 0.4093], ["N", 0.3333, 0.1667, 0.4093], ["N", 0.5, 0.5, 0.4093], ["N", 0.6667, 0.8333, 0.4093], ["N", 0.5, 0.0, 0.4093], ["N", 0.6667, 0.3333, 0.4093], ["N", 0.8333, 0.6667, 0.4093], ["N", 0.8333, 0.1667, 0.4093], ["Ga", 0.0, 0.5, 0.3685], ["Ga", 0.1667, 0.8333, 0.3685], ["Ga", 0.0, 0.0, 0.3685], ["Ga", 0.1667, 0.3333, 0.3685], ["Ga", 0.3333, 0.6667, 0.3685], ["Ga", 0.3333, 0.1667, 0.3685], ["Ga", 0.5, 0.5, 0.3685], ["Ga", 0.6667, 0.8333, 0.3685], ["Ga", 0.5, 0.0, 0.3685], ["Ga", 0.6667, 0.3333, 0.3685], ["Ga", 0.8333, 0.6667, 0.3685], ["Ga", 0.8333, 0.1667, 0.3685], ["N", 0.1667, 0.6667, 0.3552], ["N", 0.3333, 1.0, 0.3552], ["N", 0.1667, 0.1667, 0.3552], ["N", 0.3333, 0.5, 0.3552], ["N", 0.5, 0.8333, 0.3552], ["N", 0.5, 0.3333, 0.3552], ["N", 0.6667, 0.6667, 0.3552], ["N", 0.8333, 1.0, 0.3552], ["N", 0.6667, 0.1667, 0.3552], ["N", 0.8333, 0.5, 0.3552], ["N", 0.0, 0.8333, 0.3552], ["N", 1.0, 0.3333, 0.3552], ["H", 0.3333, 1.0, 0.3339], ["H", 0.1667, 0.1667, 0.3339], ["H", 0.3333, 0.5, 0.3339], ["H", 0.5, 0.8333, 0.3339], ["H", 0.6667, 0.6667, 0.3339], ["H", 0.6667, 0.1667, 0.3339], ["H", 0.8333, 0.5, 0.3339], ["H", 0.0, 0.8333, 0.3339], ["H", 1.0, 0.3333, 0.3339], ["Ga", 0.9994, 0.4979, 0.0007], ["Ga", 0.1619, 0.8283, 0.9989], ["Ga", 0.0068, 0.9995, 0.9997], ["Ga", 0.1597, 0.3294, 0.0002], ["Ga", 0.3343, 0.6668, 0.0061], ["Ga", 0.3303, 0.1655, 0.0004], ["Ga", 0.5013, 0.5001, 0.9987], ["Ga", 0.6674, 0.8307, 0.9983], ["Ga", 0.5, 0.9957, 0.9988], ["Ga", 0.6653, 0.333, 0.9998], ["Ga", 0.8333, 0.6712, 0.0023], ["Ga", 0.8347, 0.1716, 0.9983], ["N", 0.1667, 0.665, 0.014], ["N", 0.3315, 0.9965, 0.0116], ["N", 0.1681, 0.1693, 0.0145], ["N", 0.331, 0.4968, 0.0124], ["N", 0.5017, 0.832, 0.0146], ["N", 0.4977, 0.3321, 0.0132], ["N", 0.6622, 0.6656, 0.0141], ["N", 0.8358, 0.0013, 0.0107], ["N", 0.6657, 0.1643, 0.0124], ["N", 0.8331, 0.5014, 0.0133], ["N", 0.0032, 0.8347, 0.0149], ["N", 0.9976, 0.3342, 0.0145], ["Ga", 0.1654, 0.6667, 0.0548], ["Ga", 0.333, 0.9993, 0.0531], ["Ga", 0.1669, 0.1668, 0.0543], ["Ga", 0.3332, 0.4978, 0.0541], ["Ga", 0.5019, 0.8347, 0.0548], ["Ga", 0.4997, 0.3332, 0.0537], ["Ga", 0.6655, 0.6667, 0.0541], ["Ga", 0.834, 0.0004, 0.0527], ["Ga", 0.6669, 0.1664, 0.0534], ["Ga", 0.8329, 0.5001, 0.054], ["Ga", 0.0008, 0.8342, 0.0545], ["Ga", 0.9994, 0.3332, 0.0544], ["N", 0.0, 0.5, 0.0675], ["N", 0.1667, 0.8333, 0.0675], ["N", 0.0, 0.0, 0.0675], ["N", 0.1667, 0.3333, 0.0675], ["N", 0.3333, 0.6667, 0.0675], ["N", 0.3333, 0.1667, 0.0675], ["N", 0.5, 0.5, 0.0675], ["N", 0.6667, 0.8333, 0.0675], ["N", 0.5, 0.0, 0.0675], ["N", 0.6667, 0.3333, 0.0675], ["N", 0.8333, 0.6667, 0.0675], ["N", 0.8333, 0.1667, 0.0675], ["Ga", 0.0, 0.5, 0.1083], ["Ga", 0.1667, 0.8333, 0.1083], ["Ga", 0.0, 0.0, 0.1083], ["Ga", 0.1667, 0.3333, 0.1083], ["Ga", 0.3333, 0.6667, 0.1083], ["Ga", 0.3333, 0.1667, 0.1083], ["Ga", 0.5, 0.5, 0.1083], ["Ga", 0.6667, 0.8333, 0.1083], ["Ga", 0.5, 0.0, 0.1083], ["Ga", 0.6667, 0.3333, 0.1083], ["Ga", 0.8333, 0.6667, 0.1083], ["Ga", 0.8333, 0.1667, 0.1083], ["N", 0.1667, 0.6667, 0.1217], ["N", 0.3333, 1.0, 0.1217], ["N", 0.1667, 0.1667, 0.1217], ["N", 0.3333, 0.5, 0.1217], ["N", 0.5, 0.8333, 0.1217], ["N", 0.5, 0.3333, 0.1217], ["N", 0.6667, 0.6667, 0.1217], ["N", 0.8333, 1.0, 0.1217], ["N", 0.6667, 0.1667, 0.1217], ["N", 0.8333, 0.5, 0.1217], ["N", 0.0, 0.8333, 0.1217], ["N", 1.0, 0.3333, 0.1217], ["Ga", 0.1667, 0.6667, 0.1625], ["Ga", 0.3333, 1.0, 0.1625], ["Ga", 0.1667, 0.1667, 0.1625], ["Ga", 0.3333, 0.5, 0.1625], ["Ga", 0.5, 0.8333, 0.1625], ["Ga", 0.5, 0.3333, 0.1625], ["Ga", 0.6667, 0.6667, 0.1625], ["Ga", 0.8333, 1.0, 0.1625], ["Ga", 0.6667, 0.1667, 0.1625], ["Ga", 0.8333, 0.5, 0.1625], ["Ga", 0.0, 0.8333, 0.1625], ["Ga", 1.0, 0.3333, 0.1625], ["N", 0.0, 0.5, 0.1759], ["N", 0.1667, 0.8333, 0.1759], ["N", 0.0, 0.0, 0.1759], ["N", 0.1667, 0.3333, 0.1759], ["N", 0.3333, 0.6667, 0.1759], ["N", 0.3333, 0.1667, 0.1759], ["N", 0.5, 0.5, 0.1759], ["N", 0.6667, 0.8333, 0.1759], ["N", 0.5, 0.0, 0.1759], ["N", 0.6667, 0.3333, 0.1759], ["N", 0.8333, 0.6667, 0.1759], ["N", 0.8333, 0.1667, 0.1759], ["Ga", 0.0, 0.5, 0.2167], ["Ga", 0.1667, 0.8333, 0.2167], ["Ga", 0.0, 0.0, 0.2167], ["Ga", 0.1667, 0.3333, 0.2167], ["Ga", 0.3333, 0.6667, 0.2167], ["Ga", 0.3333, 0.1667, 0.2167], ["Ga", 0.5, 0.5, 0.2167], ["Ga", 0.6667, 0.8333, 0.2167], ["Ga", 0.5, 0.0, 0.2167], ["Ga", 0.6667, 0.3333, 0.2167], ["Ga", 0.8333, 0.6667, 0.2167], ["Ga", 0.8333, 0.1667, 0.2167], ["N", 0.1667, 0.6667, 0.23], ["N", 0.3333, 1.0, 0.23], ["N", 0.1667, 0.1667, 0.23], ["N", 0.3333, 0.5, 0.23], ["N", 0.5, 0.8333, 0.23], ["N", 0.5, 0.3333, 0.23], ["N", 0.6667, 0.6667, 0.23], ["N", 0.8333, 1.0, 0.23], ["N", 0.6667, 0.1667, 0.23], ["N", 0.8333, 0.5, 0.23], ["N", 0.0, 0.8333, 0.23], ["N", 1.0, 0.3333, 0.23], ["H", 0.3333, 1.0, 0.2513], ["H", 0.1667, 0.1667, 0.2513], ["H", 0.3333, 0.5, 0.2513], ["H", 0.5, 0.8333, 0.2513], ["H", 0.6667, 0.6667, 0.2513], ["H", 0.6667, 0.1667, 0.2513], ["H", 0.8333, 0.5, 0.2513], ["H", 0.0, 0.8333, 0.2513], ["H", 1.0, 0.3333, 0.2513], ["O", 0.8657, 0.0799, 0.8514], ["O", 0.2902, 0.3153, 0.748], ["O", 0.2052, 0.4529, 0.7313], ["O", 0.7911, 0.9091, 0.7057], ["O", 0.5971, 0.9982, 0.7936], ["O", 0.9366, 0.9756, 0.7456], ["Sc", 0.8334, 0.3756, 0.6453], ["O", 0.5725, 0.6464, 0.7862], ["O", 0.174, 0.1323, 0.9219], ["O", 0.1809, 0.8424, 0.6258], ["B", 0.6382, 0.8072, 0.8744], ["O", 0.8039, 0.7056, 0.7724], ["O", 0.778, 0.8403, 0.8052], ["O", 0.5053, 0.4878, 0.6267], ["B", 0.4831, 0.2574, 0.8017], ["Sc", 0.9669, 0.979, 0.7851], ["B", 0.6354, 0.0851, 0.6876], ["O", 0.5293, 0.2884, 0.7197], ["B", 0.9024, 0.0088, 0.7214], ["O", 0.7894, 0.1837, 0.6223], ["O", 0.8898, 0.4195, 0.8442], ["O", 0.3188, 0.1704, 0.961], ["B", 0.2059, 0.0245, 0.6896], ["O", 0.0213, 0.5085, 0.6249], ["O", 0.4946, 0.4206, 0.8593], ["B", 0.871, 0.0163, 0.8752], ["O", 0.0524, 0.6993, 0.6707], ["B", 0.8686, 0.2105, 0.7853], ["O", 0.4386, 0.4296, 0.9065], ["O", 0.6501, 0.0956, 0.7156], ["O", 0.9705, 0.2514, 0.654], ["O", 0.6472, 0.3752, 0.911], ["B", 0.3847, 0.3899, 0.8799], ["O", 0.8911, 0.6831, 0.7294], ["O", 0.6786, 0.8275, 0.6202], ["O", 0.1084, 0.0808, 0.8207], ["O", 0.1888, 0.0446, 0.7789], ["Sc", 0.9395, 0.5794, 0.7037], ["O", 0.8152, 0.2006, 0.7586], ["O", 0.9827, 0.1808, 0.9239], ["O", 0.4954, 0.493, 0.9606], ["B", 0.4898, 0.4246, 0.8307], ["Sc", 0.5224, 0.6381, 0.9288], ["O", 0.7559, 0.1875, 0.6725], ["O", 0.3604, 0.7184, 0.6758], ["B", 0.8793, 0.4633, 0.8707], ["O", 0.2208, 0.0999, 0.7136], ["O", 0.8018, 0.7594, 0.67], ["B", 0.4724, 0.2958, 0.694], ["Sc", 0.4993, 0.3363, 0.9393], ["B", 0.6603, 0.3976, 0.7296], ["O", 0.5973, 0.8435, 0.8511], ["O", 0.0211, 0.4377, 0.7046], ["O", 0.8354, 0.5597, 0.8712], ["O", 0.3542, 0.1811, 0.8151], ["B", 0.442, 0.5463, 0.793], ["Sc", 0.8142, 0.386, 0.9309], ["O", 0.4121, 0.7328, 0.9364], ["O", 0.4877, 0.9834, 0.6222], ["O", 0.7229, 0.6573, 0.9233], ["O", 0.9348, 0.9599, 0.6224], ["Sc", 0.5874, 0.0852, 0.7615], ["B", 0.2204, 0.1009, 0.8054], ["B", 0.1052, 0.2971, 0.648], ["B", 0.2838, 0.433, 0.7528], ["B", 0.1827, 0.1062, 0.9498], ["B", 0.7129, 0.7249, 0.7887], ["O", 0.0104, 0.0738, 0.885], ["O", 0.4052, 0.3698, 0.6912], ["B", 0.9943, 0.2374, 0.9501], ["O", 0.9709, 0.1488, 0.7124], ["O", 0.694, 0.386, 0.6223], ["O", 0.9002, 0.4078, 0.8945], ["O", 0.7778, 0.392, 0.7248], ["O", 0.1997, 0.347, 0.6691], ["B", 0.5032, 0.8374, 0.9532], ["O", 0.7889, 0.4849, 0.6722], ["O", 0.5669, 0.3831, 0.8145], ["O", 0.7669, 0.9031, 0.8876], ["O", 0.475, 0.2299, 0.6701], ["O", 0.8291, 0.7285, 0.9672], ["B", 0.4708, 0.7389, 0.6939], ["B", 0.7872, 0.6321, 0.748], ["B", 0.1367, 0.5225, 0.7207], ["O", 0.9972, 0.515, 0.962], ["O", 0.1203, 0.302, 0.9631], ["O", 0.1687, 0.3011, 0.6229], ["B", 0.8051, 0.9292, 0.6314], ["O", 0.0663, 0.018, 0.9638], ["Sc", 0.6701, 0.538, 0.8878], ["O", 0.8638, 0.6794, 0.6227], ["O", 0.1353, 0.033, 0.6672], ["O", 0.4915, 0.9482, 0.9623], ["O", 0.3364, 0.5211, 0.7745], ["Sc", 0.8528, 0.2504, 0.7188], ["O", 0.5213, 0.9844, 0.6746], ["O", 0.2747, 0.9503, 0.6863], ["O", 0.7821, 0.0034, 0.6518], ["O", 0.3489, 0.6927, 0.6225], ["O", 0.3435, 0.1653, 0.6224], ["O", 0.254, 0.3221, 0.8718], ["Sc", 0.5188, 0.8414, 0.644], ["Sc", 0.1807, 0.6691, 0.6458], ["Sc", 0.3836, 0.0437, 0.6481], ["O", 0.5119, 0.2157, 0.7771], ["Sc", 0.0884, 0.2165, 0.8479], ["O", 0.6152, 0.8155, 0.9614], ["B", 0.8213, 0.6747, 0.9418], ["O", 0.873, 0.3115, 0.802], ["O", 0.8697, 0.2219, 0.9605], ["B", 0.0189, 0.6445, 0.9535], ["Sc", 0.0084, 0.8307, 0.6497], ["O", 0.1156, 0.7698, 0.9627], ["O", 0.5695, 0.6787, 0.8864], ["Sc", 0.1893, 0.2701, 0.7085], ["O", 0.413, 0.4738, 0.8176], ["B", 0.0588, 0.1308, 0.9113], ["B", 0.8277, 0.1483, 0.6487], ["Sc", 0.3549, 0.3211, 0.6477], ["Sc", 0.3376, 0.8449, 0.7147], ["O", 0.4688, 0.7696, 0.7204], ["B", 0.947, 0.3649, 0.8272], ["O", 0.6619, 0.5069, 0.7433], ["O", 0.3893, 0.9899, 0.7431], ["Sc", 0.7003, 0.5572, 0.6462], ["O", 0.1656, 0.655, 0.7243], ["O", 0.9012, 0.1131, 0.7943], ["O", 0.9113, 0.6228, 0.9346], ["O", 0.5877, 0.7489, 0.6792], ["B", 0.7343, 0.809, 0.6862], ["O", 0.6552, 0.3341, 0.9622], ["Sc", 0.3382, 0.1371, 0.7493], ["Sc", 0.7081, 0.9688, 0.8214], ["O", 0.0653, 0.3614, 0.8318]]}, "definitions": "The barrier for holes is the channel's valence edge less the insulator's, and that for electrons is the insulator's conduction edge less the channel's. By our own rule, the glass's valence edge passes over one filled level for every 20 anions, which in oxides usually puts it 0.2 to 0.7 eV under the highest, and with nitrogen can put it further. Its conduction edge passes over up to as many empty levels that are spread over fewer than ten atoms.", "run_times": ["r²SCAN and HSE06 on the channel's crystal (4 atoms): 11 s on 16 vCPUs (Intel Xeon).", "melt, quench and vibrations of the glass with PET-MAD, 6 runs (120 atoms): 2,357 to 3,299 s each on 4 vCPUs (AMD EPYC).", "r²SCAN relaxation of the glass in the DFT code, 6 runs (120 atoms): 150 to 556 s each on 16 vCPUs (AMD EPYC).", "levels of the glass in the DFT code, once with HSE06 and twice with dielectric-dependent PBE0, 6 runs (120 atoms): 279 to 596 s each on 16 vCPUs (AMD EPYC, Intel Xeon).", "melt and quench of the insulator on the channel with PET-MAD, 10 runs (302 atoms): 1,391 to 3,081 s each on 16 vCPUs (AMD EPYC, Intel Xeon).", "r²SCAN relaxation of the stack in the DFT code, 10 runs (392 atoms): 294 to 1,045 s each on 16 vCPUs (AMD EPYC, Intel Xeon)."]}